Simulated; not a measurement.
{"formula": "Ca5Zn3", "space_group": "I4/mcm", "property": "magnetic ground state among collinear orders", "method": {"name": "r²SCAN", "program": "dft", "known_error": "On metals with no moment on V to Ni or in an f shell in our tests, it told rightly whether a magnet has a net moment or is an antiferromagnet in 4 of 7, gave moments to 7 of 18 that have no magnetic order, and made weak magnets' moments several times too large. Its competing phases and elements may have used one too. Put on one zero, their energies agreed within 0.13 meV per atom in nine of ten, but about one magnetic run in fifty ended in another state."}, "notes": ["The moments are spins alone, and a site's is that within a sphere whose radius is about 0.4 of its atom's shortest bond.", "A label such as Zn1 counts that element's sites, in the structure's order.", "The polarisation is averaged over about 0.1 eV."], "caution": "Some of these results are doubtful; see the notes after them.", "values": {"magnetic_order": "ferromagnetic", "kind_of_order_is_decided_in_this_method": true, "net_moment_μB_per_formula_unit": 0.41, "magnetisation_T": 0.02, "site_moments_μB": {"Zn1": 0.19}, "spin_polarisation_at_fermi_level_percent": 5, "list_of_orders": [{"order": "parallel spins", "energy_meV_per_magnetic_atom": 0}, {"order": "no moments", "energy_meV_per_magnetic_atom": 22}]}, "structure": {"cell": {"a": 7.784, "c": 15.521}, "sites": [["Ca", "4c", 0, 0, 0], ["Ca", "16l", 0.1735, 0.6735, 0.1471], ["Zn", "4a", 0, 0, 0.25], ["Zn", "8h", 0.3868, 0.8868, 0]], "relaxed_in": "r²SCAN", "starting_structure": "a calculated one from the Materials Project"}, "ground_state": {"method": "r²SCAN", "program": "dft", "energy_above_hull_meV_per_atom": 0}, "notes_on_the_results": {"notes": ["By their coarse meshes of k-points, the list's energies can be several meV off.", "DFT often gives a metal weak moments that the real one lacks, so this one's may not be real.", "This is the lowest state found from eight collinear starts. The list's distances and energies, per magnetic atom, are from rougher runs with fewer k-points, on the structure relaxed from parallel spins. With the full k-points, and relaxed only where that promised a gain, the best other state lies 10.3 meV per magnetic atom higher. The atoms that count as magnetic here are 1/3 of the Zn."]}}